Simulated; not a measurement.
{"material": "Cr₃Ga on 3C-SiC(110)", "family": "contacts to silicon carbide", "design": {"semiconductor": "3C-SiC", "face": "(110)", "contact": "Cr3Ga"}, "name": "Cr₃Ga on 3C-SiC(110)", "semiconductor": "3C-SiC", "semiconductor_face": "(110)", "contact": "Cr3Ga", "contact_structure": "relaxed from COD 1524415", "contact_space_group": "Pm-3n", "spin": "none, so any magnetic order is left out", "terminating_element": null, "segregated_element": null, "method": "Periodic cells of alternating semiconductor and contact, each with two interfaces and its own orientation of the contact, which takes the strain. The learned potential PET-MAD chose each cell's endings and arrangement. Our DFT code then relaxed all but the semiconductor's middle in r²SCAN (PAW, 480 eV). A barrier joins r²SCAN's Fermi level to the bulk's HSE06 band edges through the electrostatic potential in that middle, with spin–orbit coupling in the valence edge. It and the interface energy are means of the cell's two interfaces. The interface energy is against the bulk semiconductor and the strained contact, whose strain energy is the learned potential's, at the chemical potentials given, which are in the middle of any range that is left free, and against the pure element for any added atoms. That with no reservoir has each cell at the potentials that favour it least, of those that the two crystals allow. A relaxation has settled once its forces are under 0.12 eV/Å and the next step promises under 0.03 eV, or once they are under 0.35 eV/Å and two steps have gained under 0.03 eV.", "check_against_measurements": {"summary": "This method failed its comparison with measurements on such contacts. Against 8 published barriers of cleanly laid or reacted contacts on bare 6H-SiC, it was 0.39 eV off (root mean square), and 0.18 eV too high on average. Seven more, on oxygen-covered 3C-SiC, were 0.71 eV too low. Over all 15, the difference between two contacts was 0.51 eV off, which is worse than the 0.41 eV of predicting none, and had the right sign in only 12 of 23 pairs that differ by 0.2 eV or more. Most compounds, and interface energies, are unchecked. The calculated gaps are 0.11 to 0.14 eV under the measured ones in Hara's thesis (Kyoto University). So these values are this method's, and aren't known to be a real contact's.", "properties": {}}, "notes": ["with one cell, the barrier is that of the arrangement found, and another search could give a different one", "every interface is clean and at 0 K; the search lets the outer 3 to 4 Å of each crystal mix, which for a reactive metal can take up most or all of the contact, as that may be only 11 Å thick", "the search is short and can miss the lowest arrangement, and the barriers have no image lowering or band bending", "the k-mesh is shifted to leave out the zone's centre, so states at a band's very edge aren't sampled; a negative barrier means that the Fermi level lies in the band, and its size is rough", "VASP supplied the band edges' small steps from the k-mesh to the true extrema, and the spin–orbit shift"], "electron_barrier_eV": 0.53, "hole_barrier_eV": 1.69, "hse06_band_gap_eV": 2.22, "interface_energy_J_per_m2": 2.62, "interface_energy_with_no_reservoir_J_per_m2": 2.7, "values_are": "means over the cells", "cells_without_a_result": 0, "barrier_standard_error_eV": 0.27, "barrier_standard_error_is": "from the 0.27 eV by which such a contact's cells usually scatter", "chemical_potentials_against_the_elements_eV": {"Si": -0.36, "C": -0.36, "Cr": -0.03, "Ga": -0.1}, "cells": [{"contact_face": "(110)", "contact_strains_percent": [-4.4, -4.4], "area_angstrom2": 53.6, "formula": "C60Cr44Ga20Si60", "electron_barrier_eV": 0.53, "hole_barrier_eV": 1.69, "interface_energy_J_per_m2": 2.62, "k_mesh": [4, 4, 1], "largest_force_eV_per_angstrom": 0.114, "relaxation_settled": true, "thickest_mixed_layer_angstrom": 0.0, "contact_atoms": 64, "contact_atoms_over_3.6_angstrom_from_the_semiconductors": 44, "structure_from_the_learned_potential": {"lattice_angstrom": [[6.157, 4.354, 0.0], [-6.157, 4.354, 0.0], [3.923, -0.006, 37.412]], "species": ["Cr", "Cr", "Cr", "Cr", "Cr", "Cr", "Cr", "Cr", "Ga", "Ga", "Ga", "Ga", "Cr", "Cr", "Cr", "Cr", "Ga", "Ga", "C", "C", "Si", "Si", "C", "C", "Si", "Si", "Si", "Si", "C", "C", "C", "C", "Si", "Si", "C", "C", "Si", "Si", "Si", "Si", "C", "C", "Si", "Si", "C", "C", "C", "C", "Si", "Si", "Si", "C", "Si", "C", "Si", "C", "Si", "C", "Si", "C", "Si", "C", "Si", "C", "Si", "C", "Si", "C", "Si", "C", "Si", "C", "Si", "C", "Si", "C", "Si", "C", "Si", "C", "Si", "C", "Si", "C", "Si", "C", "Si", "C", "Si", "C", "Si", "C", "Si", "C", "Si", "C", "Si", "C", "Si", "C", "Si", "C", "Si", "C", "Si", "C", "Si", "C", "Si", "C", "Si", "C", "Si", "C", "Si", "Si", "C", "C", "Si", "Si", "C", "C", "Si", "Si", "C", "C", "C", "C", "Si", "Si", "Si", "Si", "C", "C", "Si", "Si", "C", "C", "Ga", "Ga", "Cr", "Cr", "Cr", "Cr", "Ga", "Ga", "Ga", "Ga", "Cr", "Cr", "Cr", "Cr", "Cr", "Cr", "Cr", "Cr", "Cr", "Cr", "Cr", "Cr", "Ga", "Ga", "Ga", "Ga", "Cr", "Cr", "Cr", "Cr", "Cr", "Cr", "Cr", "Cr", "Cr", "Cr", "Cr", "Cr", "Ga", "Ga", "Ga", "Ga", "Cr", "Cr", "Cr", "Cr"], "cartesian_positions_angstrom": [[-0.446, 3.035, -16.16], [-0.446, 7.388, -16.16], [-0.45, 0.903, -16.131], [-0.45, 5.256, -16.131], [1.876, 1.905, -15.374], [1.876, 6.258, -15.374], [-2.678, 4.224, -15.37], [3.48, 4.224, -15.37], [1.095, 4.04, -14.56], [-5.062, 4.04, -14.56], [-1.998, 2.114, -14.391], [-1.998, 6.467, -14.391], [0.262, 6.223, -13.469], [0.262, 1.869, -13.469], [-0.924, 4.412, -13.294], [5.233, 4.412, -13.294], [2.701, 4.759, -12.952], [-3.456, 4.759, -12.952], [-0.048, 7.598, -11.674], [-0.048, 3.244, -11.674], [-1.546, 6.497, -11.57], [-1.546, 2.143, -11.57], [3.09, 3.308, -11.504], [-3.067, 3.308, -11.504], [1.567, 6.595, -11.484], [1.567, 2.241, -11.484], [-0.001, 4.339, -10.092], [-6.158, 4.339, -10.092], [-1.538, 1.079, -10.006], [-1.539, 5.434, -10.006], [1.536, 1.086, -9.999], [1.536, 5.439, -9.999], [-3.07, 4.36, -9.974], [3.087, 4.361, -9.975], [0.003, 3.274, -8.504], [0.001, 7.627, -8.504], [-1.53, 2.181, -8.471], [-1.531, 6.534, -8.47], [1.53, 6.53, -8.46], [1.531, 2.176, -8.459], [-3.08, 3.258, -8.455], [3.077, 3.26, -8.456], [-0.001, 4.355, -6.944], [-0.001, 0.001, -6.944], [-1.538, 5.444, -6.932], [-1.538, 1.09, -6.933], [1.538, 5.441, -6.926], [1.538, 1.088, -6.925], [-3.078, 4.354, -6.921], [3.08, 4.354, -6.921], [1.538, 6.531, -5.387], [-0.001, 3.266, -5.397], [-1.538, 6.531, -5.389], [-3.078, 3.265, -5.386], [-1.538, 2.177, -5.389], [3.079, 3.264, -5.386], [1.538, 2.178, -5.387], [-0.0, 7.62, -5.397], [-3.079, 4.354, -3.848], [1.539, 5.442, -3.848], [0.0, 0.0, -3.848], [-1.539, 5.442, -3.848], [0.0, 4.354, -3.848], [-1.539, 1.088, -3.848], [3.079, 4.354, -3.848], [1.539, 1.088, -3.848], [-1.539, 6.531, -2.309], [-3.079, 3.265, -2.309], [1.539, 2.177, -2.309], [0.0, 7.619, -2.309], [1.539, 6.531, -2.309], [0.0, 3.265, -2.309], [-1.539, 2.177, -2.309], [3.079, 3.265, -2.309], [-6.157, 4.354, -0.77], [-1.539, 5.442, -0.77], [3.079, 4.354, -0.77], [1.539, 1.088, -0.77], [-3.079, 4.354, -0.77], [1.539, 5.442, -0.77], [0.0, 4.354, -0.77], [-1.539, 1.088, -0.77], [1.539, 2.177, 0.77], [0.0, 7.619, 0.77], [-1.539, 2.177, 0.77], [3.079, 3.265, 0.77], [-1.539, 6.531, 0.77], [-3.079, 3.265, 0.77], [1.539, 6.531, 0.77], [0.0, 3.265, 0.77], [3.079, 4.354, 2.309], [1.539, 1.088, 2.309], [0.0, 4.354, 2.309], [-1.539, 1.088, 2.309], [-6.157, 4.354, 2.309], [-1.539, 5.442, 2.309], [-3.079, 4.354, 2.309], [1.539, 5.442, 2.309], [-1.539, 2.177, 3.848], [3.079, 3.265, 3.848], [1.539, 6.531, 3.848], [0.0, 3.265, 3.848], [1.539, 2.177, 3.848], [0.0, 7.619, 3.848], [-1.539, 6.531, 3.848], [-3.079, 3.265, 3.848], [0.0, 4.354, 5.383], [-1.542, 1.088, 5.39], [-3.078, 4.352, 5.402], [1.542, 5.44, 5.385], [3.08, 4.352, 5.402], [-4.614, 5.44, 5.385], [0.0, 0.0, 5.383], [-1.542, 5.441, 5.39], [1.548, 6.527, 6.92], [1.549, 2.173, 6.92], [0.002, 3.256, 6.913], [0.002, 7.61, 6.913], [-1.546, 2.178, 6.93], [-1.547, 6.531, 6.93], [3.078, 3.27, 6.962], [-3.08, 3.27, 6.962], [-0.007, 0.002, 8.433], [-0.008, 4.356, 8.433], [1.545, 5.435, 8.457], [1.545, 1.081, 8.458], [-1.54, 5.428, 8.463], [-1.539, 1.074, 8.463], [3.08, 4.335, 8.551], [-3.077, 4.335, 8.551], [1.512, 2.238, 9.941], [1.512, 6.592, 9.941], [-0.013, 7.655, 9.961], [-0.013, 3.301, 9.961], [-1.533, 6.492, 10.027], [-1.533, 2.138, 10.027], [3.127, 3.238, 10.132], [-3.03, 3.238, 10.132], [0.381, 0.397, 11.404], [0.381, 4.75, 11.404], [4.005, 4.406, 11.756], [-2.152, 4.406, 11.756], [2.824, 6.223, 11.926], [-3.333, 6.223, 11.926], [-1.073, 2.106, 12.849], [-1.073, 6.46, 12.849], [-4.172, 4.038, 13.017], [1.985, 4.038, 13.017], [-0.397, 4.216, 13.826], [5.76, 4.216, 13.826], [1.212, 6.255, 13.832], [1.212, 1.901, 13.832], [3.535, 5.253, 14.585], [-2.622, 5.253, 14.585], [-2.629, 3.03, 14.611], [3.528, 3.03, 14.611], [1.175, 4.129, 15.387], [-4.982, 4.129, 15.387], [-0.345, 6.331, 15.381], [-0.345, 1.978, 15.381], [-1.117, 4.15, 16.284], [5.04, 4.15, 16.284], [1.97, 1.954, 16.272], [1.97, 6.307, 16.272], [-3.419, 4.134, 17.134], [2.738, 4.134, 17.134], [-1.883, 6.323, 17.138], [-1.883, 1.97, 17.138], [0.424, 7.402, 17.934], [0.424, 3.048, 17.934], [0.425, 0.879, 17.935], [0.425, 5.233, 17.935], [-1.887, 4.134, 18.734], [4.27, 4.134, 18.734], [2.734, 1.969, 18.732], [2.734, 6.323, 18.732], [-4.189, 4.15, 19.584], [1.968, 4.15, 19.584], [-1.118, 1.953, 19.598], [-1.118, 6.307, 19.598], [5.834, 4.128, 20.482], [-0.323, 4.128, 20.482], [1.196, 1.978, 20.49], [1.196, 6.331, 20.49]]}, "structure_relaxed_in_r2scan": {"lattice_angstrom": [[6.157, 4.354, 0.0], [-6.157, 4.354, 0.0], [3.966, -0.009, 37.501]], "species": ["Cr", "Cr", "Cr", "Cr", "Cr", "Cr", "Cr", "Cr", "Ga", "Ga", "Ga", "Ga", "Cr", "Cr", "Cr", "Cr", "Ga", "Ga", "C", "C", "Si", "Si", "C", "C", "Si", "Si", "Si", "Si", "C", "C", "C", "C", "Si", "Si", "C", "C", "Si", "Si", "Si", "Si", "C", "C", "Si", "Si", "C", "C", "C", "C", "Si", "Si", "Si", "C", "Si", "C", "Si", "C", "Si", "C", "Si", "C", "Si", "C", "Si", "C", "Si", "C", "Si", "C", "Si", "C", "Si", "C", "Si", "C", "Si", "C", "Si", "C", "Si", "C", "Si", "C", "Si", "C", "Si", "C", "Si", "C", "Si", "C", "Si", "C", "Si", "C", "Si", "C", "Si", "C", "Si", "C", "Si", "C", "Si", "C", "Si", "C", "Si", "C", "Si", "C", "Si", "C", "Si", "C", "Si", "Si", "C", "C", "Si", "Si", "C", "C", "Si", "Si", "C", "C", "C", "C", "Si", "Si", "Si", "Si", "C", "C", "Si", "Si", "C", "C", "Ga", "Ga", "Cr", "Cr", "Cr", "Cr", "Ga", "Ga", "Ga", "Ga", "Cr", "Cr", "Cr", "Cr", "Cr", "Cr", "Cr", "Cr", "Cr", "Cr", "Cr", "Cr", "Ga", "Ga", "Ga", "Ga", "Cr", "Cr", "Cr", "Cr", "Cr", "Cr", "Cr", "Cr", "Cr", "Cr", "Cr", "Cr", "Ga", "Ga", "Ga", "Ga", "Cr", "Cr", "Cr", "Cr"], "cartesian_positions_angstrom": [[-0.467, 3.035, -16.257], [-0.467, 7.388, -16.257], [-0.487, 0.933, -16.183], [-0.487, 5.287, -16.183], [1.875, 1.936, -15.391], [1.875, 6.29, -15.391], [-2.719, 4.232, -15.429], [3.438, 4.232, -15.429], [1.02, 4.074, -14.581], [-5.137, 4.074, -14.581], [-1.988, 2.135, -14.416], [-1.988, 6.489, -14.416], [0.262, 6.244, -13.413], [0.262, 1.89, -13.413], [-0.94, 4.449, -13.205], [5.217, 4.449, -13.204], [2.71, 4.742, -12.979], [-3.448, 4.742, -12.979], [-0.043, 7.604, -11.662], [-0.043, 3.25, -11.662], [-1.538, 6.469, -11.579], [-1.538, 2.115, -11.579], [3.101, 3.296, -11.517], [-3.056, 3.296, -11.517], [1.581, 6.585, -11.48], [1.581, 2.231, -11.48], [0.003, 4.335, -10.077], [-6.154, 4.335, -10.077], [-1.532, 1.075, -9.993], [-1.532, 5.429, -9.993], [1.544, 1.078, -9.997], [1.543, 5.432, -9.997], [-3.058, 4.349, -9.978], [3.098, 4.35, -9.979], [0.008, 3.265, -8.495], [0.008, 7.62, -8.496], [-1.528, 2.175, -8.465], [-1.528, 6.528, -8.464], [1.539, 6.525, -8.458], [1.539, 2.172, -8.458], [-3.075, 3.255, -8.452], [3.083, 3.255, -8.453], [0.004, 4.351, -6.941], [0.003, -0.003, -6.941], [-1.533, 5.438, -6.925], [-1.533, 1.085, -6.926], [1.542, 5.438, -6.922], [1.541, 1.084, -6.922], [-3.074, 4.35, -6.921], [3.083, 4.35, -6.922], [1.54, 6.529, -5.386], [0.002, 3.265, -5.394], [-1.536, 6.528, -5.388], [-3.076, 3.262, -5.383], [-1.535, 2.175, -5.388], [3.08, 3.262, -5.383], [1.54, 2.175, -5.387], [0.002, 7.618, -5.393], [-3.079, 4.354, -3.848], [1.539, 5.442, -3.848], [0.0, 0.0, -3.848], [-1.539, 5.442, -3.848], [0.0, 4.354, -3.848], [-1.539, 1.088, -3.848], [3.079, 4.354, -3.848], [1.539, 1.088, -3.848], [-1.539, 6.531, -2.309], [-3.079, 3.265, -2.309], [1.539, 2.177, -2.309], [0.0, 7.619, -2.309], [1.539, 6.531, -2.309], [0.0, 3.265, -2.309], [-1.539, 2.177, -2.309], [3.079, 3.265, -2.309], [-6.157, 4.354, -0.77], [-1.539, 5.442, -0.77], [3.079, 4.354, -0.77], [1.539, 1.088, -0.77], [-3.079, 4.354, -0.77], [1.539, 5.442, -0.77], [0.0, 4.354, -0.77], [-1.539, 1.088, -0.77], [1.539, 2.177, 0.77], [0.0, 7.619, 0.77], [-1.539, 2.177, 0.77], [3.079, 3.265, 0.77], [-1.539, 6.531, 0.77], [-3.079, 3.265, 0.77], [1.539, 6.531, 0.77], [0.0, 3.265, 0.77], [3.079, 4.354, 2.309], [1.539, 1.088, 2.309], [0.0, 4.354, 2.309], [-1.539, 1.088, 2.309], [-6.157, 4.354, 2.309], [-1.539, 5.442, 2.309], [-3.079, 4.354, 2.309], [1.539, 5.442, 2.309], [-1.539, 2.177, 3.848], [3.079, 3.265, 3.848], [1.539, 6.531, 3.848], [0.0, 3.265, 3.848], [1.539, 2.177, 3.848], [0.0, 7.619, 3.848], [-1.539, 6.531, 3.848], [-3.079, 3.265, 3.848], [-0.003, 4.352, 5.381], [-1.544, 1.086, 5.384], [-3.081, 4.351, 5.397], [1.538, 5.439, 5.382], [3.076, 4.351, 5.397], [-4.619, 5.439, 5.382], [-0.004, -0.001, 5.381], [-1.544, 5.44, 5.384], [1.54, 6.526, 6.915], [1.541, 2.173, 6.915], [-0.004, 3.255, 6.909], [-0.004, 7.61, 6.909], [-1.551, 2.175, 6.922], [-1.55, 6.528, 6.922], [3.072, 3.266, 6.951], [-3.086, 3.266, 6.951], [-0.02, -0.004, 8.434], [-0.02, 4.349, 8.433], [1.534, 5.432, 8.453], [1.534, 1.078, 8.452], [-1.547, 5.427, 8.448], [-1.548, 1.074, 8.448], [3.074, 4.334, 8.532], [-3.083, 4.334, 8.532], [1.495, 2.231, 9.934], [1.494, 6.585, 9.935], [-0.026, 7.65, 9.97], [-0.025, 3.296, 9.97], [-1.542, 6.466, 10.033], [-1.542, 2.112, 10.033], [3.12, 3.247, 10.114], [-3.037, 3.247, 10.114], [0.362, 0.389, 11.428], [0.362, 4.742, 11.428], [4.016, 4.438, 11.658], [-2.141, 4.438, 11.658], [2.81, 6.242, 11.865], [-3.347, 6.242, 11.866], [-1.099, 2.128, 12.86], [-1.099, 6.482, 12.86], [-4.108, 4.07, 13.022], [2.05, 4.07, 13.022], [-0.37, 4.225, 13.867], [5.787, 4.225, 13.868], [1.196, 6.286, 13.83], [1.196, 1.932, 13.83], [3.555, 5.279, 14.624], [-2.602, 5.279, 14.624], [-2.622, 3.03, 14.692], [3.535, 3.03, 14.692], [1.198, 4.129, 15.405], [-4.96, 4.129, 15.405], [-0.335, 6.343, 15.389], [-0.335, 1.99, 15.389], [-1.089, 4.165, 16.317], [5.068, 4.165, 16.317], [1.958, 1.95, 16.298], [1.958, 6.304, 16.298], [-3.399, 4.135, 17.159], [2.758, 4.135, 17.159], [-1.888, 6.334, 17.168], [-1.888, 1.98, 17.168], [0.438, 7.415, 17.968], [0.438, 3.061, 17.968], [0.438, 0.881, 17.968], [0.438, 5.234, 17.968], [-1.883, 4.133, 18.777], [4.274, 4.133, 18.777], [2.762, 1.98, 18.767], [2.762, 6.333, 18.767], [-4.192, 4.164, 19.62], [1.966, 4.164, 19.62], [-1.083, 1.948, 19.637], [-1.083, 6.302, 19.637], [5.836, 4.126, 20.532], [-0.321, 4.126, 20.532], [1.21, 1.989, 20.55], [1.21, 6.342, 20.55]]}}], "notes_on_the_results": {"notes": ["the search could add or remove atoms at the chemical potentials given, as if from a reservoir, and the interface energy includes what that gained; had the two crystals been their only source, with pure elements left over, the same cells would give 2.70 J/m², or less if those elements reacted in turn"]}, "run_times": ["structure search with the learned potential PET-MAD (184 atoms): 885 s on 16 vCPUs (AMD EPYC).", "r²SCAN relaxation in our DFT code (184 atoms): 175 s on 16 vCPUs (Intel Xeon).", "r²SCAN single point in our DFT code (184 atoms): 969 s on 16 vCPUs (AMD EPYC)."]}